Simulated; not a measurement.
{"formula": "C9H15NO3", "space_group": "P2_1", "property": "effective masses", "method": {"name": "r²SCAN+rVV10 without spin–orbit coupling or phonons, as the bare bands' conductivity masses, averaged over each edge's carriers at 300 K", "program": "The DFT code and BoltzTraP2 26.3.1"}, "notes": ["A carrier's mass is the harmonic mean over directions.", "The distance to the next band is the least at one k-point, among the states within 0.1 eV of the edge.", "A density-of-states mass gives the effective density of states at 300 K, and can lie under the conductivity mass where a band isn't parabolic.", "Values are capped at 50 mₑ. A heavier mass is only rough, and the interpolation's noise can make it far too light.", "Coordinates of k are in the reciprocal axes of the conventional cell.", "The remaining notes are on the crystal's structure and ground state.", "In a crystal of molecules, the gap in r²SCAN+rVV10 was typically 35 to 45% narrower than by G₀W₀ in our tests."], "caution": "The crystal's structure or ground state is in some doubt; see the notes after the results.", "structure": {"cell": {"a": 5.356, "b": 7.733, "c": 11.112, "beta": 90.45}, "sites": [["C", "2a", 0.072, 0, 0.0696], ["C", "2a", 0.1147, 0.5265, 0.8315], ["C", "2a", 0.1918, 0.7143, 0.8157], ["C", "2a", 0.1899, 0.2592, 0.5736], ["C", "2a", 0.2258, 0.4239, 0.6479], ["C", "2a", 0.3183, 0.2769, 0.4521], ["C", "2a", 0.3908, 0.5804, 0.1917], ["C", "2a", 0.4291, 0.3766, 0.7398], ["C", "2a", 0.4452, 0.1826, 0.7271], ["H", "2a", 0.0283, 0.796, 0.801], ["H", "2a", -0.0082, 0.2299, 0.5588], ["H", "2a", 0.1203, 0.8635, 0.0639], ["H", "2a", 0.0066, 0.5419, 1.0163], ["H", "2a", 0.2413, 0.0743, 0.0877], ["H", "2a", 0.1973, 0.622, 0.2047], ["H", "2a", 0.2253, 0.3813, 0.402], ["H", "2a", 0.2903, 0.7591, 0.8961], ["H", "2a", 0.2698, 0.5367, 0.5927], ["H", "2a", 0.3136, 0.7287, 0.7382], ["H", "2a", 0.2939, 0.1565, 0.4011], ["H", "2a", 0.379, 0.9203, 0.573], ["H", "2a", 0.3902, 0.9375, 0.2753], ["H", "2a", 0.4059, 0.4422, 0.2088], ["H", "2a", 0.4377, 0.6063, 0.0978], ["O", "2a", 0.015, 0.4579, 0.7224], ["O", "2a", 0.3313, 0.4226, 0.8553], ["O", "2a", 0.4247, 0.8125, 0.5298], ["N", "2a", 0.3119, 0.1192, 0.6421]], "relaxed_in": "r²SCAN+rVV10", "starting_structure": "a measured one from the Crystallography Open Database"}, "values": {"electron_mass_mₑ": 19, "electron_masses_by_direction_mₑ": {"along b": 14, "at 3° from the normal to the ab plane": 21, "at 3° from a": 30}, "electron_density_of_states_mass_mₑ": 13, "effective_density_of_conduction_states_at_300_K_per_cm3": 1.2e+21, "conduction_bottom_at": "zone-boundary point k = (0.5, 0, −0.5)", "distance_to_the_next_conduction_band_eV": 0.0, "hole_mass_mₑ": 22, "hole_masses_by_direction_mₑ": {"along b": 9.5, "along a": 36, "normal to the ab plane": "over 50"}, "hole_density_of_states_mass_mₑ": 19, "effective_density_of_valence_states_at_300_K_per_cm3": 2e+21, "valence_top_at": "zone-boundary point k = (0.5, 0.5, 0)", "distance_to_the_next_valence_band_eV": 0.0}, "ground_state": {"method": "r²SCAN+rVV10", "program": "dft", "energy_above_hull_meV_per_atom": 179, "magnetic_order": "none"}, "notes_on_the_results": {"notes": ["Holes, whose edge lies at the zone-boundary point k = (0.5, 0.5, 0): 9.49 mₑ along b, 35.7 along a and 340 normal to the ab plane, with a harmonic mean of 22.0. Their density-of-states mass, with all bands and valleys, is 18.7 mₑ. Two bands meet at the edge, to within 5 meV.", "The remaining notes are on the crystal's structure and ground state.", "The crystal's relaxation moved far from the starting structure.", "Its volume ends 8% smaller than in the measured structure from which it began. The calculation leaves out thermal and zero-point expansion."], "on_the_method": {"known_error": "We have no test on crystals of molecules or on bands as narrow as its electrons' and holes', whose masses depend strongly on the functional, and whose real carriers often hop as small polarons."}}, "run_times": {"this_property": ["r²SCAN+rVV10 single point with band energies, 6 runs (56 atoms, 24 k-points): from 9 s (bands at 1 k-point) to 60 s (bands at 320 k-points) on 16 vCPUs (AMD EPYC), summing to 3.7 min.", "BoltzTraP2, band interpolation and Boltzmann transport (56 atoms, 6 bands, 362 irreducible k-points): 4 s on 4 vCPUs (Intel Xeon).", "Together these used 59 vCPU-minutes."]}}